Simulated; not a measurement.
{"formula": "In2(C2O4)(SeO3)2·4H2O", "space_group": "P-1", "property": "Bader charges", "method": {"name": "r²SCAN+rVV10, with Bader's analysis of the density", "program": "our DFT code", "known_error": "In our tests on over 100 crystals, our DFT code's and VASP's mean charges of an element differed by 0.01 e in the median, and by about 0.3 e at most, in perchlorates, where our DFT code's match a calculation with all the electrons."}, "notes": ["Sites are numbered by element in the order of the structure's list, and are given only where an element's atoms differ by 0.05 e or more.", "A Bader charge is not an oxidation state: in a salt it's usually smaller, and in an alloy it also counts how the atoms share the space.", "Our own script averages the atoms' charges, and gives any maximum of the density on a bond between two like atoms of a non-metal or metalloid to those atoms.", "The remaining notes are on the crystal's structure and ground state.", "The gap in r²SCAN+rVV10 is typically 20 to 30% too narrow, by our tests."], "values": {"mean_charges_e": {"In": 2.08, "H": 0.64, "C": 1.75, "Se": 2.12, "O": -1.22}, "charges_of_unlike_sites_e": {"O1": -1.28, "O2": -1.22, "O3": -1.26, "O4": -1.18, "O5": -1.16, "O6": -1.25, "O7": -1.16}, "mean_basin_volumes_Å3": {"In": 11.3, "H": 1.8, "C": 4.5, "Se": 15.8, "O": 15.5}}, "structure": {"cell": {"a": 5.192, "b": 6.742, "c": 9.393, "alpha": 102.73, "beta": 102.87, "gamma": 105.68}, "sites": [["In", "2i", 0.1153, 0.0386, 0.3283], ["H", "2i", 0.1303, 0.6825, 0.7639], ["H", "2i", 0.1127, 0.4807, 0.908], ["H", "2i", 0.1969, 0.7042, 0.6075], ["H", "2i", 0.3808, 0.6902, 0.9914], ["C", "2i", 0.1476, 0.0824, 0.0182], ["Se", "2i", 0.4629, 0.6618, 0.3556], ["O", "2i", 0.0504, 0.6983, 0.6612], ["O", "2i", 0.1868, 0.6356, 0.9269], ["O", "2i", 0.2193, 0.1333, 0.9078], ["O", "2i", 0.2141, 0.1398, 0.5934], ["O", "2i", 0.2332, 0.7638, 0.2671], ["O", "2i", 0.2971, 0.1545, 0.1546], ["O", "2i", 0.4586, 0.7252, 0.5411]], "relaxed_in": "r²SCAN+rVV10", "starting_structure": "a calculated one from the Materials Project"}, "ground_state": {"method": "r²SCAN+rVV10", "program": "our DFT code", "energy_above_hull_meV_per_atom": 37, "magnetic_order": "none"}, "run_times": {"this_property": ["Our DFT code, r²SCAN+rVV10 single point with Bader charges (28 atoms, 140 k-points): 22 s on 16 vCPUs (AMD EPYC)."]}}